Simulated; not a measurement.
{"formula": "Y3RuSi2", "space_group": "Pnma", "property": "electric field gradients and quadrupole couplings", "method": {"name": "r²SCAN", "program": "dft", "known_error": "In our tests on 74 crystals, 83 quadrupole couplings of various elements lay typically 10% from the measured ones, and within 25% four times in five, though small ones can be far off."}, "notes": ["The gradients are for atoms at rest. Vzz is the tensor's principal value of largest size. A coupling is the size of eQVzz/h, for the isotope's tabulated quadrupole moment Q (Stone, IAEA, INDC(NDS)-0833, 2021). A site's number counts its element's sites in the structure's order."], "values": {"sites": {"Y1": {"Vzz_1e21_V_per_m2": -4.44, "asymmetry": 0.06}, "Y2": {"Vzz_1e21_V_per_m2": -5.91, "asymmetry": 0.31}, "Y3": {"Vzz_1e21_V_per_m2": 7.94, "asymmetry": 0.43}, "Ru": {"Vzz_1e21_V_per_m2": 13.4, "asymmetry": 0.08, "Vzz_axis": "at 88° to its shortest bond (to Si)", "isotope": "101Ru", "quadrupole_coupling_size_MHz": 149, "highest_NQR_line_MHz": 44.7}, "Si1": {"Vzz_1e21_V_per_m2": 2.03, "asymmetry": 0.12}, "Si2": {"Vzz_1e21_V_per_m2": 1.75, "asymmetry": 0.34}}}, "structure": {"cell": {"a": 11.504, "b": 4.175, "c": 11.267}, "sites": [["Y", "4c", 0.0603, 0.25, 0.1206], ["Y", "4c", 0.2144, 0.25, 0.7989], ["Y", "4c", 0.3792, 0.25, 0.0554], ["Ru", "4c", 0.1275, 0.25, 0.3575], ["Si", "4c", 0.3028, 0.25, 0.4896], ["Si", "4c", 0.4782, 0.25, 0.814]], "relaxed_in": "r²SCAN", "starting_structure": "a calculated one from the Alexandria database"}, "ground_state": {"method": "r²SCAN", "program": "dft", "energy_above_hull_meV_per_atom": 52, "magnetic_order": "none"}, "notes_on_the_results": {"notes": ["Among the atoms of Ru, Vzz lies along 2 different directions.", "By Löwdin's projections, Ru's d orbitals hold 7.55 electrons, and dxy + dx²−y² − (dxz + dyz)/2 − dz² is −0.15, with z along the axis of Vzz. These counts move charge from anions to cations, so they compare only between sites with like neighbours, and to about 0.03 electron. A positive imbalance makes Vzz more positive, but uneven p orbitals, which aren't counted, often outweigh it.", "At Y1, Y2, Y3, Si1 and Si2, a coarser mesh of k-points may change the gradient by up to a quarter, or by 0.04 × 10²¹ V/m² where it is small."]}, "run_times": {"this_property": ["r²SCAN single point with electric field gradients, 2 runs (24 atoms): 13 s (162 k-points) and 19 s (352 k-points) on 16 vCPUs (AMD EPYC).", "r²SCAN single point (24 atoms, 162 k-points): 42 s on 16 vCPUs (Intel Xeon).", "Together these used 20 vCPU-minutes."]}}